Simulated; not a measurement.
{"formula": "TaSn2", "space_group": "Fddd", "property": "orbital make-up of the electronic states", "method": {"name": "r²SCAN, with Löwdin's projections of the states", "program": "our DFT code", "known_error": "In our tests on 61 crystals, our DFT code and VASP agreed within 0.05 eV on a centre and 1 point on a share nine times in ten, but another choice of orbitals often changes a share by 10 to 60% of itself, and typically moves a centre by 0.1 eV, or by 0.3 for an early metal's d and 0.7 for a metal's p."}, "notes": ["Our DFT code projects the states on free atoms' orbitals, made orthogonal by Löwdin's method, and our own script averages over energy, so counts and shares are approximate.", "A shell's centre is the mean energy of the middle 80% of its filled states, over all its element's atoms, and its marks are the means around their 10% and 90% points. Its count includes its share of the bonds, so a formally empty shell has one too.", "Energies are from the Fermi level, and states are counted down to −17 eV. A shell may have gaps between its marks, so its centre is a mean and needn't be a level. Weight in a distant band can pull a mark far out, and the centre too.", "Densities of states are of both spins, and are converged to about 5%, except beside narrow peaks and in dips. Those at the Fermi level are averaged over about 0.1 eV, so beside a steep edge they take in its tail.", "The rest of the states lies in shells that aren't named, such as most elements' outer s, or in no orbital, as between the atoms. Most metals' empty p shells aren't projected on, so their neighbours' counts and shares take in part of that weight.", "These states are calculated without spin–orbit coupling, which would split Sn 5p and Ta 5d.", "The remaining notes are on the crystal's structure and ground state.", "r²SCAN puts grey tin, the reference for Sn, about 0.1 eV per atom too far below white tin, the metal (against the real difference in Mehl et al., arXiv:2010.07168). So a metal's formation energy can be about 0.1 eV too high for each Sn atom, as our fit to measured intermetallics also finds, with a wide scatter. That changes its energy above the hull only where elemental Sn is a competing phase."], "values": {"filled_shells": {"Ta 5d": {"electrons_per_atom": 4.2, "centre_eV": -2.25, "lower_mark_eV": -5.8, "upper_mark_eV": -0.6}, "Sn 5s": {"electrons_per_atom": 1.4, "centre_eV": -7.32, "lower_mark_eV": -9.9, "upper_mark_eV": -3.2}, "Sn 5p": {"electrons_per_atom": 2.6, "centre_eV": -3.1, "lower_mark_eV": -7.7, "upper_mark_eV": -0.8}}, "states_at_the_fermi_level_per_eV_per_atom": 0.51, "mean_states_per_eV_per_atom_in_ranges_from_the_fermi_level": {"−1.5 to 0 eV": 0.64, "−0.3 to 0 eV": 0.45, "0 to 0.3 eV": 0.5, "0 to 1.5 eV": 0.43}, "shares_at_the_fermi_level_percent": {"Ta 5d": 50, "Sn 5p": 43, "Sn 5s": 4, "the rest": 4}, "states_at_the_fermi_level_per_eV_per_atom_of_its_element": {"Ta 5d": 0.76, "Sn 5s": 0.029, "Sn 5p": 0.33}}, "structure": {"origin_choice": 2, "cell": {"a": 5.68, "b": 9.809, "c": 19.26}, "sites": [["Ta", "16g", 0.125, 0.125, 0.2526], ["Sn", "16f", 0.125, 0.2928, 0.125], ["Sn", "16g", 0.125, 0.125, 0.5436]], "relaxed_in": "r²SCAN", "starting_structure": "a measured one from the Crystallography Open Database"}, "ground_state": {"method": "r²SCAN", "program": "our DFT code", "energy_above_hull_meV_per_atom": 47, "magnetic_order": "none"}, "notes_on_the_results": {"notes": ["Within 1.5 eV of the Fermi level the density of states, per eV and atom and averaged over about 0.1 eV, is highest (0.96) at −1.40 eV. Within 1.5 eV of the Fermi level it is lowest (0.32) at +1.00 eV."]}, "run_times": {"this_property": ["Our DFT code, r²SCAN single point with density of states (12 atoms, 8×8×8 k-mesh, 14×14×14 k-mesh for the density of states): 98 s on 16 vCPUs (Intel Xeon)."]}}